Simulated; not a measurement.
{"formula": "BaZn2GaP", "space_group": "I4mm", "property": "orbital make-up of the electronic states", "method": {"name": "r²SCAN, with Löwdin's projections of the states", "program": "our DFT code", "known_error": "In our tests on 61 crystals, our DFT code and VASP agreed within 0.05 eV on a centre and 1 point on a share nine times in ten, but another choice of orbitals often changes a share by 10 to 60% of itself, and typically moves a centre by 0.1 eV, or by 0.3 for an early metal's d and 0.7 for a metal's p."}, "notes": ["Our DFT code projects the states on free atoms' orbitals, made orthogonal by Löwdin's method, and our own script averages over energy, so counts and shares are approximate.", "A shell's centre is the mean energy of the middle 80% of its filled states, over all its element's atoms, and its marks are the means around their 10% and 90% points. Its count includes its share of the bonds, so a formally empty shell has one too.", "In our tests against measurement (in arXiv:1505.05245 and arXiv:2007.11150), r²SCAN put the d states of Zn and Cd 1.6 to 3.2 eV too high.", "Energies are from the Fermi level, and states are counted down to −17 eV. A shell may have gaps between its marks, so its centre is a mean and needn't be a level. Weight in a distant band can pull a mark far out, and the centre too.", "Densities of states are of both spins, and are converged to about 5%, except beside narrow peaks and in dips. Those at the Fermi level are averaged over about 0.1 eV, so beside a steep edge they take in its tail.", "The rest of the states lies in shells that aren't named, such as most elements' outer s, or in no orbital, as between the atoms. Most metals' empty p shells aren't projected on, so their neighbours' counts and shares take in part of that weight.", "The empty d shell of Ba is projected on for the shares, and not for the counts.", "The d shell of Ba is wide enough to take in part of the neighbours' states, so its weight at the Fermi level can be too high.", "These states are calculated without spin–orbit coupling, which would split Ba 5p."], "values": {"filled_shells": {"Ba 5p": {"electrons_per_atom": 6.0, "centre_eV": -13.87, "lower_mark_eV": -14.1, "upper_mark_eV": -12.5}, "Zn 3d": {"electrons_per_atom": 10.0, "centre_eV": -7.72, "lower_mark_eV": -8.0, "upper_mark_eV": -7.5}, "Ga 4s": {"electrons_per_atom": 1.5, "centre_eV": -6.86, "lower_mark_eV": -9.8, "upper_mark_eV": -3.0}, "Ga 4p": {"electrons_per_atom": 3.2, "centre_eV": -2.96, "lower_mark_eV": null, "upper_mark_eV": -0.7}, "P 3p": {"electrons_per_atom": 4.5, "centre_eV": -3.36, "lower_mark_eV": -6.5, "upper_mark_eV": -1.4}}, "states_at_the_fermi_level_per_eV_per_atom": 0.16, "mean_states_per_eV_per_atom_in_ranges_from_the_fermi_level": {"−1.5 to 0 eV": 0.29, "−0.3 to 0 eV": 0.19, "0 to 0.3 eV": 0.14, "0 to 1.5 eV": 0.33}, "shares_at_the_fermi_level_percent": {"Ga 4p": 34, "Ba 5d": 23, "P 3p": 13, "Ga 4s": 3, "Zn 3d": 1, "the rest": 26}, "states_at_the_fermi_level_per_eV_per_atom_of_its_element": {"Ba 5d": 0.19, "Zn 3d": 0.006, "Ga 4s": 0.02, "Ga 4p": 0.28, "P 3p": 0.1}}, "structure": {"cell": {"a": 4.531, "c": 10.175}, "sites": [["Ba", "2a", 0, 0, 0], ["Zn", "4b", 0, 0.5, 0.2494], ["Ga", "2a", 0, 0, 0.3627], ["P", "2a", 0, 0, 0.6043]], "relaxed_in": "r²SCAN", "starting_structure": "a calculated one from the Open Quantum Materials Database"}, "ground_state": {"method": "r²SCAN", "program": "our DFT code", "energy_above_hull_meV_per_atom": 109, "magnetic_order": "none"}, "notes_on_the_results": {"notes": ["Part of Ga 4p lies far down, among the s bands, which pull its lower mark down to −8.7 eV, so that isn't given as a value.", "Within 1.5 eV of the Fermi level the density of states, per eV and atom and averaged over about 0.1 eV, is highest (0.55) at +0.85 eV. Within 1.5 eV of the Fermi level it is lowest (0.13) at +0.25 eV."]}, "run_times": {"this_property": ["Our DFT code, r²SCAN single point with density of states, 2 runs (5 atoms, 9×9×9 k-mesh, 16×16×16 k-mesh for the density of states): 39 s to 1.8 min each on 4 vCPUs.", "Of these, the runs added for the analysis of the shells (methods run: r²SCAN) used 7.3 vCPU-minutes.", "Of these, the runs added for the analysis of the Fermi level (methods run: r²SCAN) used 2.6 vCPU-minutes.", "A calculation may also rest on runs that weren't added for it."]}}